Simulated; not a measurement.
{"formula": "Y2GaSn", "space_group": "P2_1/m", "property": "optical response and colour of a metal", "method": {"name": "r²SCAN", "program": "dft", "known_error": "In our tests on 21 metals, its reflectance near 633 nm missed the measured one by 4 percentage points in the median, but by 19 to 28 in copper, TiN and AuAl₂, and in an earlier test by 38 in VN."}, "notes": ["The spectrum is that of independent particles, without local fields or spin–orbit coupling. The free electrons' damping isn't calculated, but taken as 0.1 eV. The transitions between bands are smeared by 0.1 eV, and their lifetimes, which would smooth peaks and dips, are left out.", "A reflectance is a flat surface's at normal incidence, and the colour is that of its mirror reflection in daylight. They and ε are means over polarisations. The film is free-standing and has that mean ε, and the sunlight is AM1.5G. The sphere is far smaller than the wavelength, and a value for a range is a mean over photon energy.", "The lowest plasmon is taken as the first energy at which ε₁ rises through zero with an ε₂ under 2, or under 5 if that zero is sharp. The strongest peak of energy loss can lie far higher. Over 8 eV ε₁ often grazes zero, so the plasmon can be many eV wide, and another zero could have counted. Its energy hasn't been tested against measurement."], "structure": {"cell": {"a": 5.996, "b": 4.134, "c": 8.7, "beta": 107.64}, "sites": [["Y", "2e", 0.1977, 0.25, 0.4256], ["Y", "2e", 0.7186, 0.25, 0.9363], ["Ga", "2e", 0.1216, 0.25, 0.7923], ["Sn", "2e", 0.6268, 0.25, 0.2891]], "relaxed_in": "r²SCAN", "starting_structure": "a calculated one from the Open Quantum Materials Database"}, "values": {"unscreened_plasma_energy_of_free_electrons_eV": 3.35, "least_unscreened_plasma_energy_over_polarisations_eV": 2.06, "polarisation_of_plasmon_and_onset": "in the direction in which the crystal conducts best", "lowest_plasmon_eV": 13.53, "interband_onset_eV": null, "reflectance_percent": {"450 nm": 42, "550 nm": 44, "633 nm": 41, "650 nm": 41}, "permittivity_at_633_nm": {"ε1": 6.8, "ε2": 13}, "interband_ε2": {"0.5 eV": 25, "0.75 eV": 23, "1 eV": 18, "1.25 eV": 13, "1.5 eV": 13, "2 eV": 13, "3 eV": 12, "5 eV": 11}, "colour_CIELAB": {"L*": 71, "a*": -1, "b*": 2, "C*": 2}, "sunlight_absorbed_by_an_opaque_piece_percent": 53, "daylight_through_a_10_nm_film_percent": 32, "width_of_hyperbolic_range_eV": 0.0, "absorption_of_a_small_sphere_in_water_um2_per_um3": {"400 to 700 nm": 15, "700 to 1350 nm": 7.8}, "mean_interband_ε2_from_800_to_2500_nm": 18}, "ground_state": {"method": "r²SCAN", "program": "dft", "energy_above_hull_meV_per_atom": 8, "magnetic_order": "none"}, "notes_on_the_results": {"notes": ["The free electrons' plasma energy is 3.35 eV (4.7 along b, 2.8 at 16° from a and 2.1 at 33° from c). The plasmon is given for light polarised in the direction in which the crystal conducts best. That polarisation's ε₁ first rises through zero at 1.17 eV, but with an ε₂ of 12 that is too damped to count as a plasmon. The lowest zero that is sharp, or has little loss, is the plasmon at 13.53 eV.", "For light polarised in the direction in which the crystal conducts best, the ε₂ of the transitions between bands is already over 1 at 0.3 eV, the lowest energy that is looked at, so no onset is given. A clear window, in which it stays under 1 just above the plasmon, is looked for only where the plasmon lies under 5 eV.", "At 633 nm, depending on the polarisation, the reflectance runs from 38 to 44%, a contrast of 5 points by the unrounded values.", "Between 0.5 and 5 eV, a small sphere of it in water absorbs with its most prominent peak at 1.28 eV, where its cross-section for each volume is 9.0 μm² per μm³ and ε is 1.3 + 11i for the polarisation that absorbs most. By 5 eV that cross-section has risen further, to 44. The sphere's plasmon needs ε₁ near −3.5 and a small ε₂.", "From 3.98 eV to 5.16 eV, ε₁ is negative for one polarisation and positive for another, and that is the widest of several such stretches. But to count as hyperbolic it has to be larger in size than ε₂ in both, and no such range is 0.05 eV wide. Within that stretch it comes nearest at 5.02 eV, where ε is −1.6 + 10i along b and 1.6 + 11i at 45° from c."]}, "run_times": {"this_property": ["r²SCAN single point with independent-particle optics (8 atoms, 288 k-points, 144-point k-mesh for the optics, 129 bands, k·p interpolation between the k-points): 99 s on 4 vCPUs (AMD EPYC)."]}}